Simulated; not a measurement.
{"formula": "GeOSe", "space_group": "C2", "property": "orbital make-up of the electronic states", "method": {"name": "r²SCAN+rVV10, with Löwdin's projections of the states", "program": "our DFT code", "known_error": "In our tests on 61 crystals, our DFT code and VASP agreed within 0.05 eV on a centre and 1 point on a share nine times in ten, but another choice of orbitals often changes a share by 10 to 60% of itself, and typically moves a centre by 0.1 eV, or by 0.3 for an early metal's d and 0.7 for a metal's p."}, "notes": ["Our DFT code projects the states on free atoms' orbitals, made orthogonal by Löwdin's method, and our own script averages over energy, so counts and shares are approximate.", "A shell's centre is the mean energy of the middle 80% of its filled states, over all its element's atoms, and its marks are the means around their 10% and 90% points. Its count includes its share of the bonds, so a formally empty shell has one too.", "What a shell has below the lowest energy that is counted, as in the 2s bands of N, O and F, is left out, so its count can be short.", "Energies are from the valence-band top, and states are counted down to −12 eV, or −17 for Ge 4s. A shell may have gaps between its marks, so its centre is a mean and needn't be a level. Weight in a distant band can pull a mark far out, and the centre too.", "The shares of the highest filled and the lowest empty state are means over any states that are degenerate with them. Those within 0.3 eV can differ, since a flatter band nearby can outweigh that state.", "The rest of the states lies in shells that aren't named, such as most elements' outer s, or in no orbital, as between the atoms.", "These states are calculated without spin–orbit coupling, which would split Se 4p.", "The remaining notes are on the crystal's structure and ground state.", "The gap in r²SCAN+rVV10 is typically 20 to 30% too narrow, by our tests."], "values": {"filled_shells": {"Ge 4s": {"electrons_per_atom": 0.9, "centre_eV": -8.73, "lower_mark_eV": -13.9, "upper_mark_eV": -4.5}, "Ge 4p": {"electrons_per_atom": 1.3, "centre_eV": -4.45, "lower_mark_eV": -6.7, "upper_mark_eV": -1.9}, "O 2p": {"electrons_per_atom": 5.0, "centre_eV": -4.11, "lower_mark_eV": -8.2, "upper_mark_eV": -2.1}, "Se 4p": {"electrons_per_atom": 4.3, "centre_eV": -2.21, "lower_mark_eV": -5.4, "upper_mark_eV": -0.6}}, "shares_within_0.3_eV_of_the_valence_band_top_percent": {"Se 4p": 95, "O 2p": 2, "Ge 4p": 1, "the rest": 1}, "shares_within_0.3_eV_of_the_conduction_band_bottom_percent": {"Se 4p": 43, "Ge 4s": 38, "O 2p": 8, "Ge 4p": 5, "the rest": 7}, "shares_of_the_highest_filled_state_percent": {"Se 4p": 96, "O 2p": 2, "the rest": 1}, "shares_of_the_lowest_empty_state_percent": {"Se 4p": 43, "Ge 4s": 39, "O 2p": 8, "Ge 4p": 3, "the rest": 7}}, "structure": {"cell": {"a": 10.067, "b": 4.913, "c": 6.09, "beta": 118.37}, "sites": [["Ge", "4c", 0.1476, 0, 0.499], ["O", "4c", 0.1943, 0.3475, 0.4983], ["Se", "4c", 0.0964, 0.9234, 0.8353]], "relaxed_in": "r²SCAN+rVV10", "starting_structure": "a calculated one from the Alexandria database"}, "ground_state": {"method": "r²SCAN+rVV10", "program": "our DFT code", "energy_above_hull_meV_per_atom": 141, "magnetic_order": "none"}, "notes_on_the_results": {"notes": ["The remaining notes are on the crystal's structure and ground state.", "The crystal's relaxation began in space group P1 with 6 atoms in the primitive cell, and ended within 0.03 Å of the higher symmetry of space group C2.", "Another structure of this formula, one from Alexandria in space group P2_1/c, lies 37 meV per atom below the crystal."]}, "run_times": {"this_property": ["Our DFT code, r²SCAN+rVV10 single point with density of states (6 atoms, 180 k-points, 1,859-point k-mesh for the density of states): 43 s on 16 vCPUs (AMD EPYC)."]}}